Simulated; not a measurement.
{"formula": "LaAsO4", "space_group": "I4_1/a", "property": "point defect", "of": {"defect": "Zr on La's site"}, "method": {"name": "HSE06 supercell at one k-point, with the atoms held where r²SCAN left them after a search in PBEsol, and corrected for its size", "program": "VASP 6.6.1, with our DFT code for the band gap and the permittivities, and pydefect 0.10.1 for the correction"}, "notes": ["Charges from +1 to −3 were calculated, in a supercell of 60 atoms whose images lie 10.1 Å apart. There, at one mean-value k-point, away from Γ, VASP relaxed 19 defect structures with PBEsol, and then, with r²SCAN, the best at each charge that the defect held. A relaxation stops, often at its first step in the second functional, once it is predicted to gain under 4 meV more in the first or 8 meV in the second, and that gain is counted. One that runs out of steps may have up to 50 meV left. The size correction (after Kumagai and Oba) uses a static permittivity of 12.6 to 15.5 by axis.", "VASP then ran HSE06 on five of the defect's structures and on the perfect cell, with the atoms held. Those are the states that were stable in r²SCAN or might become so, with any other spin that lay lowest in PBEsol but that neither of the two could hold, and the hybrid hasn't tested any other charge. The valence-band top is the perfect cell's highest level, moved by r²SCAN's step from its k-point to the true top, and the gap of 6.3 eV is HSE06's by our DFT code.", "Where Zr has a partly filled d or f shell, its levels are less sure, since its structures and spins come from semilocal functionals, and a hybrid too can misplace such a shell. Much of the conduction-band bottom lies on La, whose 4f levels r²SCAN misplaces, so the defect's levels are less sure than usual.", "Each charge's spin was chosen at a k-point that splits degenerate levels, and in PBEsol unless another came close there, so a higher one may be the true one. Only the nearest neighbours are listed, so longer bonds may be left out.", "The remaining notes are on the crystal's structure and ground state.", "A real form can lie above another if it is made at high pressure or temperature. DFT can also misrank two forms, as r²SCAN puts rutile above anatase, and hcp Co above bcc.", "The gap in r²SCAN is typically 20 to 30% too narrow, by our tests."], "caution": "Some of these results are doubtful; see the notes after them.", "structure": {"origin_choice": 2, "cell": {"a": 5.189, "c": 11.881}, "sites": [["La", "4a", 0, 0.25, 0.125], ["As", "4b", 0, 0.25, 0.625], ["O", "16f", 0.129, 0.0061, 0.7014]], "relaxed_in": "r²SCAN", "starting_structure": "a calculated one from the Materials Project"}, "values": {"host_band_gap_eV": 6.28, "stable_charges": null, "transition_levels": [{"charges": "+1/-1", "above_valence_band_eV": 4.05, "below_conduction_band_eV": 2.23}, {"charges": "-1/-3", "above_valence_band_eV": null, "below_conduction_band_eV": null}]}, "ground_state": {"method": "r²SCAN", "program": "our DFT code", "energy_above_hull_meV_per_atom": 8, "magnetic_order": "none"}, "notes_on_the_results": {"notes": ["The study in r²SCAN has these doubts. At a charge of −3, but for the move of the conduction-band bottom to HSE06's, electrons are bound hardly more deeply than in the perfect crystal, if at all, and may lie on the host. So that charge isn't counted. Whether a charge more negative than −1 is stable isn't known, since that turns on an energy that this method can't give. The hybrid ran only on its structures, so a level beside a charge of −3 isn't settled here either.", "As the Fermi level rises through the gap, the defect's charge seems to go from +1 to −1, then −3. (+1/−1) lies 4.05 eV above the valence-band top and 2.23 eV below the conduction-band bottom. It takes more than one electron at once (negative U), and there the charge 0 lies 0.59 eV higher. (−1/−3) isn't settled, and came out 4.61 eV above the valence-band top and 1.66 eV below the conduction-band bottom. It takes more than one electron at once (negative U), and there the charge −2 lies 0.57 eV higher.", "Counting from the valence-band top, the study from r²SCAN's energies, in the same gap, has (+1/−1) at 3.99 eV; (−1/−3) at 4.49 eV. Not all of that study's levels are settled.", "At a charge of +1, it has 8 O at 2.24 to 2.35 Å, where La had 8 O at 2.51 to 2.54 Å. At a charge of −1, it has 8 O at 1.83 to 2.53 Å, where La had 8 O at 2.51 to 2.54 Å, and one O atom has moved 0.9 Å towards the defect's site. At a charge of −3, it has 8 O at 1.87 to 2.64 Å, where La had 8 O at 2.51 to 2.54 Å, and 2 O atoms have moved 0.9 to 1.1 Å off their sites.", "HSE06 often makes so wide a gap too narrow, by a few tenths of an eV or, in the widest, by over 2 eV, so levels may lie further from one edge or both than is given, and one just inside the true gap may be missed.", "The remaining notes are on the crystal's structure and ground state.", "The crystal lies 8 meV per atom above another structure of this formula, one from the Materials Project in space group P2_1/c."], "on_the_method": {"known_error": "Twenty donors' levels were 0.13 eV from measured ones on average, but the eight deeper than 0.1 eV were 0.3 off and the worst 1.2."}}, "run_times": {"this_property": ["Our DFT code, r²SCAN single point (12 atoms, 75 k-points): 8 s on 4 vCPUs (Intel Xeon).", "Our DFT code, HSE06 single point with band energies (12 atoms, 32 k-points, bands at 4 k-points): 36 s on 16 vCPUs (Intel Xeon).", "Our DFT code, r²SCAN single point with band energies (12 atoms, 128 k-points, bands at 4 k-points): 7 s on 4 vCPUs (Intel Xeon).", "Our DFT code, r²SCAN DFPT Γ-point phonons, permittivity and Born charges with their ground state (12 atoms, 75 k-points, further k-points of its own for the field's response): 13 s on 16 vCPUs (AMD EPYC).", "pydefect, finite-size charge corrections, 24 runs: 2 to 3 s each on 4 vCPUs (AMD EPYC), summing to 57 s.", "Its runs, timed or not, include those on the perfect crystal, and the semilocal search for the defect's structures."]}}